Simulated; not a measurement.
{"formula": "CuAlSe2", "space_group": "I-42d", "property": "the gap in a hybrid made for molecules, with unscreened exchange at long range", "method": {"name": "a long-range corrected hybrid, starting from the crystal as relaxed in r²SCAN", "program": "dft", "settings": {"hybrid": "LC-wPBE"}, "run_in": "LC-ωPBE", "as_run": ["The DFT code calculated the crystal as relaxed in r²SCAN, with no atom moved, in LC-ωPBE, which has no exact exchange at short range and 100% at long range, on PBE."], "in_general": "CAM-B3LYP (Yanai et al., 2004) and LC-ωPBE (Vydrov and Scuseria, 2006) lack a crystal's screening. Spin–orbit coupling and zero-point motion are left out. Allowing for those, in our tests CAM-B3LYP's gaps were 1 to 3 eV too wide in semiconductors and main-group oxides, and LC-ωPBE's 4 to 5, reaching 5 and 7 with partly filled d shells. CAM-B3LYP was within about 1 eV in alkali halides and alkaline-earth fluorides. The DFT code gives the levels and the moments. Our own scripts find the band edges, taking levels between the k-mesh's points from a like hybrid of shorter range."}, "notes": ["The DFT code calculated the crystal as relaxed in r²SCAN, with no atom moved, in LC-ωPBE, which has no exact exchange at short range and 100% at long range, on PBE."], "values": {"band_gap_by_LC-ωPBE_in_eV": 6.93}, "structure": {"cell": {"a": 5.595, "c": 11.049}, "sites": [["Cu", "4a", 0, 0, 0], ["Al", "4b", 0, 0, 0.5], ["Se", "8d", 0.2526, 0.25, 0.125]], "relaxed_in": "r²SCAN", "starting_structure": "a measured one from the Crystallography Open Database"}, "notes_on_the_results": {"notes": ["Band gap (LC-ωPBE): 6.93 eV, direct, at Γ. r²SCAN's own gap is 1.50 eV, and direct."]}, "run_times": {"this_calculation": ["LC-ωPBE single point (8 atoms, 5×5×5 k-mesh): 39 s on 16 vCPUs (AMD EPYC).", "The DFT code, double-range-separated hybrid single point with band energies (8 atoms, 5×5×5 k-mesh, bands at 4 k-points): 64 s on 16 vCPUs (AMD EPYC).", "Together these used 27 vCPU-minutes."]}}